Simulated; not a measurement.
{"formula": "ScFeRuP2", "space_group": "I-4m2", "property": "Mössbauer parameters", "of": {"nucleus": "57Fe"}, "method": {"name": "r²SCAN", "program": "dft", "known_error": "In our tests its isomer shifts missed 37 measured ones by 0.07 mm/s on average, and its splittings were typically a quarter off, but far more in FeSi, FeP and FeSe and where d orbitals are nearly degenerate."}, "notes": ["The parameters are for atoms at rest. Velocities are for the γ ray of 14.41 keV. The splitting has the sign of eQVzz, for the excited level's tabulated quadrupole moment Q of +160 mb (Stone, IAEA, INDC(NDS)-0833, 2021).", "The isomer shift is against α-iron, at room temperature, from the density at the nucleus by a straight line that is fitted to the measured shifts of 37 sites.", "The remaining notes are on the crystal's structure and ground state.", "r²SCAN puts the magnetic metals Cr, Fe and Co too low in energy beside many of their compounds, so one that has been made can seem unstable, most of all where that element is among its competing phases."], "structure": {"cell": {"a": 3.864, "c": 9.193}, "sites": [["Sc", "2a", 0, 0, 0], ["Fe", "2c", 0, 0.5, 0.25], ["Ru", "2d", 0, 0.5, 0.75], ["P", "4e", 0, 0, 0.3764]], "relaxed_in": "r²SCAN", "starting_structure": "a calculated one from the Alexandria database"}, "values": {"sites": {"Fe": {"isomer_shift_mm_per_s": 0.34, "quadrupole_splitting_mm_per_s": -0.21, "Vzz_1e21_V_per_m2": -1.27, "asymmetry": 0, "Vzz_axis": "along c"}}}, "ground_state": {"method": "r²SCAN", "program": "dft", "energy_above_hull_meV_per_atom": 55, "magnetic_order": "none"}, "notes_on_the_results": {"notes": ["By Löwdin's projections, Fe's d orbitals hold 7.16 electrons, and dxy + dx²−y² − (dxz + dyz)/2 − dz² is −0.16, with z along the axis of Vzz. These counts move charge from anions to cations, so they compare only between sites with like neighbours, and to about 0.03 electron. A positive imbalance makes Vzz more positive, but uneven p orbitals, which aren't counted, often outweigh it."]}, "run_times": {"this_property": ["r²SCAN single point with electric field gradients, 2 runs (5 atoms): 15 s (3,087 k-points) and 24 s (5,400 k-points) on 4 vCPUs (AMD EPYC).", "r²SCAN single point (5 atoms, 1,600 k-points): 23 s on 4 vCPUs (AMD EPYC).", "Together these used 4.1 vCPU-minutes."]}}